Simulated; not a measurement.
{"step": "CH3CHCH* → CH3CCH* + H*", "face": "β-Mo₂N(001)", "about": "Part of a network of reactions for the thermal atomic layer deposition of Mo2N on itself. The slab was cut from the crystal at rev-vdW-DF2's lattice (a = 4.244, c = 7.987 Å), and is 10.3 Å thick, with its lowest 67% of atoms held and Mo and N outermost. In rev-vdW-DF2 it had the lowest surface energy of 12 endings with the film's own formula, of 8 low-index faces that aren't polar, each in its smallest cell. In rev-vdW-DF2's tests of this slab with Cl, CO and an adatom, a finer k-mesh than the energies' moved an energy of adsorption by up to 0.03 eV (1.3%), a wider cell (where the site was the same) by 0.01 eV (0.4%), and more held layers by 0.01 eV (0.6%), where the percentages are of those energies' mean size. In rev-vdW-DF2 3.5% of the bulk crystal's phonon modes are imaginary, down to 125i cm⁻¹, so it may distort, though this slab didn't. By that functional's static energies this ending would take up more N wherever the film is stable, so a lone fragment here binds to a face that would probably be partly covered. Vibrations are taken on a rigid slab, so by the reduced mass the stretch of a bond to one of its N, other than H's, can be a quarter or more too low. The film is taken to be this form of the crystal, though it may grow in another, or be amorphous.", "method": "Plane-wave PAW DFT in our DFT code. rev-vdW-DF2 made the structures and vibrations, from starts that learned potentials proposed, and r²SCAN+rVV10, optB88-vdW and RPBE are single points on those structures. optB88-vdW is close kin to rev-vdW-DF2, so their agreement shows little, and RPBE has no dispersion, so it binds large fragments too weakly. A star marks what is adsorbed. Each fragment is alone in its cell on a clean face, where a film that grows is crowded and rough. Energies are electronic, with no zero-point energy unless they say so. The slab is Mo72N36, with its lowest 72 atoms held, in a cell of 1.08 nm² by 27.5 Å, with a dipole correction. Its k-mesh is 2×2 shifted for structures and 3×3 shifted for energies, which are extrapolated from a Gaussian smearing of 0.2 eV. Each energy had a search for lower electronic states. rev-vdW-DF2's also tested for a magnet, and the other methods have spin only where it found one. Wavenumbers are with the slab held still, so by the reduced mass the stretch of a bond to one of its atoms is too low, by up to about half where that atom is much the lighter. Reactants and products are each at their lowest found, and apart, from runs that aren't among those timed here. Atoms count as bonded within 1.22 times the sum of their covalent radii plus 0.1 Å, and hollows of different stacking aren't told apart.", "search": "The learned potential PET-MAD began 18 scans and 40 guesses with the bonds half made, and refined the lowest, which it also tried at 24 other places. Another learned potential climbed from 32 copies of the lowest tops. DFT tried 3 of the lowest paths, and a lower one may exist. Moves between sites and conformers are taken to be faster than the step. One calculator jumped between all these structures, which is the likely cause of any warning on its trajectory's energy.", "known_errors": ["Against 15 barriers of small molecules on Ru, Rh, Ir and NiAl, derived from measurements (three are those of functionals that match molecular beams, one of them RPBE), the mean absolute error was 0.41 eV (46% of the mean size) in rev-vdW-DF2, 0.50 (55%) in r²SCAN+rVV10, 0.35 (39%) in optB88-vdW and 0.16 (18%) in RPBE. On average rev-vdW-DF2 put the 7 from the gas 0.56 eV (77%) too low, the 5 splittings on the surface 0.29 eV (31%) too low and the 3 recombinations 0.28 eV (22%) too high. In rev-vdW-DF2, 29 differences between them of over 0.2 eV (0.87 on average) were 58% off, and 86% had the right sign. So rev-vdW-DF2 missed our pass mark (0.2 eV and 25%, with differences under 50% off and 85% right in sign). RPBE met it. Trends between faces are barely tested. No measured case had a halogen, a precursor or a large ligand, or was on Mo or a silicide.", "A random 162 steps were searched again on PET-MAD alone, about three times as hard and from another seed. In rev-vdW-DF2 its top was over 0.1 eV lower (about 14% of a typical barrier) in 24, and that much higher in 11. Only 10 of the lower ones were converged saddles that lead to the products, and those were at most 0.5 eV lower.", "As a test of the program alone, VASP made r²SCAN+rVV10 single points on the same structures for 1099 steps of smaller fragments without spin. Its barriers differed from our DFT code's by a mean 0.004 eV (0.6% of their mean size), and by at most 0.03."], "outcome": "The top is a saddle that was converged on DFT's forces, with a negative curvature along its mode. DFT relaxations from its two sides gave the structures before and after it. Those could stop at 0.05 eV/Å, so either may be a shelf and no true minimum.", "top_above_the_reactants_eV": {"rev-vdW-DF2": 0.32, "r²SCAN+rVV10": 0.35, "optB88-vdW": 0.33, "RPBE": 0.35, "range": "0.03 eV, 9% of their mean size (0.03 eV without RPBE)"}, "reaction_energy_eV": {"rev-vdW-DF2": -0.12, "r²SCAN+rVV10": -0.06, "optB88-vdW": -0.08, "RPBE": -0.06, "range": "0.06 eV, of values near zero (0.06 eV without RPBE)", "signs": "agree"}, "rates": {"about": "By transition-state theory, at kT/h over the highest in free energy of the top and the two sides, with no tunnelling, diffusion or count of equivalent paths. Where two fragments meet, a constant is per site, and is to be multiplied by both coverages. The adsorbate's atoms vibrate harmonically on a rigid slab, with imaginary modes and those under 50 cm⁻¹ raised to that, which understates the entropy of what is loosely bound.", "°C": [200, 300, 400], "forward": {"rev-vdW-DF2_zero_point_change_to_the_top_eV": -0.11, "rev-vdW-DF2_prefactor_over_the_top_at_300_°C_per_s": "1.0e+13", "log10_rate_constant_per_s": {"rev-vdW-DF2": [10.7, 11.1, 11.5], "r²SCAN+rVV10": [10.4, 10.9, 11.3], "optB88-vdW": [10.6, 11.1, 11.4], "RPBE": [10.4, 10.9, 11.3], "range": [0.3, 0.2, 0.2], "range_without_RPBE": [0.3, 0.2, 0.2]}}, "backward": {"rev-vdW-DF2_zero_point_change_to_the_top_eV": 0.05, "rev-vdW-DF2_prefactor_over_the_top_at_300_°C_per_s": "6.3e+12", "log10_rate_constant_per_s": {"rev-vdW-DF2": [7.6, 8.5, 9.2], "r²SCAN+rVV10": [7.9, 8.8, 9.4], "optB88-vdW": [7.9, 8.8, 9.4], "RPBE": [7.9, 8.8, 9.4], "range": [0.3, 0.3, 0.2], "range_without_RPBE": [0.3, 0.3, 0.2]}}}, "in_rev-vdW-DF2": {"apart": {"CH3CHCH*": "C to 2 Mo (×2); H to 1 Mo (×2); C to 1 Mo", "CH3CCH*": "C to 2 Mo (×2); C to 1 Mo; H to 1 Mo", "H*": "H to 4 Mo"}, "along_the_path": {"before": {"eV_against_the_top_on_the_structures_mesh": -0.32, "parting_C3–H4_Å": 1.17, "bonded": "C to 2 Mo (×2); H to 1 Mo (×2); C to 1 Mo"}, "top": {"eV_against_the_top_on_the_structures_mesh": 0.0, "parting_C3–H4_Å": 1.7, "bonded": "C to 2 Mo (×2); H to 1 Mo (×2); C to 1 Mo"}, "after": {"eV_against_the_top_on_the_structures_mesh": -0.37, "parting_C3–H4_Å": 3.29, "bonded": "C to 2 Mo (×2); H to 2 Mo; C to 1 Mo; H to 1 Mo"}}, "at_the_top": {"bonds_to_the_slab_Å": {"C1–Mo(s)": [2.15, 2.21], "C3–Mo(s)": [2.2, 2.27], "H4–Mo(s)": [1.75], "C5–Mo(s)": [2.5], "H6–Mo(s)": [2.04]}, "own_bonds_Å": {"C1–H2": 1.11, "C1–C3": 1.42, "C3–C5": 1.5, "C5–H6": 1.17, "C5–H7": 1.1, "C5–H8": 1.1}, "bader_charge_e": -1.05, "bader_charges_e": {"C1": -0.51, "H2": 0.03, "C3": -0.34, "H4": -0.2, "C5": -0.05, "H6": -0.06, "H7": 0.05, "H8": 0.04}, "work_function_eV": {"clean": 4.15, "with_it": 3.88}, "d_band_centre_of_the_bonded_atoms_when_clean_eV": -0.3, "largest_move_of_a_slab_atom_Å": 0.16, "wavenumbers_cm-1": "648i 162 229 298 318 331 367 475 525 562 763 880 972 989 1075 1241 1325 1376 1522 1710 2271 2920 2959 3031", "structure_Å": "C1 0.00 0.00 1.27; H2 0.59 0.10 2.20; C3 -1.41 0.13 1.26; H4 -2.30 -1.30 1.51; C5 -2.15 1.01 2.22; H6 -2.70 1.92 1.73; H7 -2.99 0.51 2.73; H8 -1.48 1.50 2.93; Mo(s) 0.65 1.46 -0.26; Mo(s) 0.68 -1.40 -0.22; Mo(s) -2.26 -1.35 -0.24; Mo(s) -2.27 1.52 -0.22"}}, "run_times": ["a search for a fragment's poses with the learned potential PET-MAD (116 atoms): 534 s on 16 vCPUs (AMD EPYC).", "a search for a step's saddles with the learned potential PET-MAD (116 atoms): 641 s on 16 vCPUs (AMD EPYC).", "rev-vdW-DF2 search for a saddle and its ends in our DFT code, with the learned potential PET-MAD choosing the steps (116 atoms): 1,187 s on 16 vCPUs (AMD EPYC).", "rev-vdW-DF2 relaxation of a slab in our DFT code (108 atoms): 56 s on 16 vCPUs (AMD EPYC).", "rev-vdW-DF2 single point on a slab in our DFT code, with a search for lower electronic states, 3 runs (108 to 116 atoms): 31 to 1,487 s each on 16 vCPUs (AMD EPYC, Intel Xeon).", "r²SCAN+rVV10 single point on a slab in our DFT code, with a search for lower electronic states, 2 runs (108 to 116 atoms): 208 to 227 s each on 16 vCPUs (AMD EPYC).", "optB88-vdW single point on a slab in our DFT code, with a search for lower electronic states, 2 runs (108 to 116 atoms): 95 to 370 s each on 16 vCPUs (Intel Xeon).", "RPBE single point on a slab in our DFT code, with a search for lower electronic states, 2 runs (108 to 116 atoms): 122 to 148 s each on 16 vCPUs (Intel Xeon).", "searches for saddles and their ends with a learned potential, and not DFT (116 atoms): 20 s on one shared H100.", "rev-vdW-DF2 force constants of an adsorbate by finite differences in our DFT code, 2 runs (116 atoms): 562 to 717 s each on 16 vCPUs (AMD EPYC, Intel Xeon)."]}